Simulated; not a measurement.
{"formula": "CsCaF3", "space_group": "Pm-3m", "property": "point defect", "of": {"defect": "Li on Ca's site"}, "method": {"name": "r²SCAN supercell at one k-point, searched from several starting structures in PBEsol, corrected for its size, and set against HSE06's band edges", "program": "VASP 6.6.1, with our DFT code for the band edges and the permittivity, and pydefect 0.10.1 for the correction", "known_error": "Twenty-four acceptors' levels were 0.26 eV from measured ones on average, and mostly too deep; formation energies were 0.5 eV off for Schottky and Frenkel pairs, nearly all in halides, and a like calculation of neutral oxygen vacancies was 0.8 eV off."}, "notes": ["Charges from +1 to −1 were calculated, in a supercell of 50 atoms whose images lie 10.1 Å apart. There, at one mean-value k-point, away from Γ, VASP relaxed twelve defect structures with PBEsol, and then, with r²SCAN, the best at each charge that the defect held. A relaxation stops, often at its first step in the second functional, once it is predicted to gain under 4 meV more in the first or 8 meV in the second, and that gain is counted. One that runs out of steps may have up to 50 meV left. The size correction (after Kumagai and Oba) uses a static permittivity of 8.1.", "Only the nearest neighbours are listed, so longer bonds may be left out.", "The remaining notes are on the crystal's structure and ground state.", "The gap of a halide in r²SCAN is typically 25 to 35% too narrow, by our tests."], "caution": "Some of these results are doubtful; see the notes after them.", "structure": {"cell": {"a": 4.517}, "sites": [["Cs", "1a", 0, 0, 0], ["Ca", "1b", 0.5, 0.5, 0.5], ["F", "3c", 0, 0.5, 0.5]], "relaxed_in": "r²SCAN", "starting_structure": "a calculated one from the Materials Project"}, "values": {"stable_charges": null, "transition_levels": null, "formation_energy_with_fermi_level_at_valence_band_top_eV": null, "formation_energy_with_fermi_level_in_mid_gap_eV": null}, "ground_state": {"method": "r²SCAN", "program": "our DFT code", "energy_above_hull_meV_per_atom": 0, "magnetic_order": "none"}, "notes_on_the_results": {"notes": ["The band edges are HSE06's, by our DFT code, 9.2 eV apart. Aligned by the mean electrostatic potential, HSE06's valence-band top lies 1.04 eV below r²SCAN's, and its conduction-band bottom 0.16 eV above r²SCAN's, whose gap is 8.04 eV with the supercell's settings. Unless it is said below, a deep level stays put while those edges move, so its depth changes by that edge's shift.", "The defect's levels aren't settled, since at a charge of +1 a run didn't finish or didn't settle.", "The study goes on without counting those runs of the defect, so none of the numbers below is settled. As the Fermi level rises through the gap, the defect's charge goes from 0 to −1. (0/−1) lies 2.72 eV above the valence-band top and 6.52 eV below the conduction-band bottom: its hole traps itself on a pair of F that were 3.23 Å apart. That comes from the closed shell's own orbital, counted from the band edge, which avoids the self-interaction that spreads such a carrier. This level moves with that edge, so HSE06's shift is no part of its depth. A missing state could only deepen the acceptor level.", "At a charge of −1, it has 3 F at 1.93 to 1.97 Å, where Ca had 6 F at 2.26 Å (of which 3 F are now 2.62 to 2.65 Å away), and lies 0.5 Å off the site. At a charge of 0 the defect has the trapped hole. It is shared by two F, which close from 3.23 to 2.06 Å and hold 61% and 37% of its orbital.", "Formation energy, not settled: −1.13 eV with the Fermi level in mid-gap (0.77 eV at the valence-band top and −5.75 eV at the conduction-band bottom), under the conditions of growth that favour the defect most, with chemical potentials, counted from the elements at 0 K, of −5.25 eV for Li and −10.77 eV for Ca, in equilibrium with F₂ gas at 1000 K and 1 bar, solid LiF from the Materials Project and solid Cs₃Ca₂F₇ from OQMD. Where the energy is below zero, the defect would form until it had moved the Fermi level.", "At a charge of 0 the defect can capture an electron from the conduction-band bottom, which frees 6.52 eV. Its luminescence isn't settled, since its levels aren't, so these numbers are only for information. The atoms then move, by 6.5 amu^½ Å in mass-weighted distance, and give 3.04 eV to phonons, so the emission peaks at 3.48 eV. Of that relaxation, 0.62 eV is the correction for the cell's size, mostly for the ions' polarisation beyond it. The motion and its forces are only those within the cell. By the forces that set off that motion, the phonons' mean energy is 42 meV, and so the Huang–Rhys factor is 72. That makes the band 0.84 eV wide at half its height in the cold, and 1.03 eV at 300 K. The two states' parabolas cross 1.00 eV up, which is the classical barrier to capture without light. Any error in HSE06's gap passes into these energies.", "At a charge of +1 at least one starting structure didn't settle, or rearranged the whole cell, and is left out."]}, "run_times": {"this_property": ["Our DFT code, r²SCAN single point (5 atoms, 5×5×5 k-mesh): 4 s on 4 vCPUs (Intel Xeon).", "Our DFT code, HSE06 single point with band energies (5 atoms, 54 k-points, bands at 1 k-point): 6 s on 16 vCPUs (AMD EPYC).", "Our DFT code, r²SCAN single point with band energies (5 atoms, 256 k-points, bands at 4 k-points): 5 s on 4 vCPUs (Intel Xeon).", "Our DFT code, r²SCAN DFPT Γ-point phonons, permittivity and Born charges with their ground state (5 atoms, 5×5×5 k-mesh, further k-points of its own for the field's response): 15 s on 4 vCPUs (AMD EPYC).", "pydefect, finite-size charge corrections, 21 runs: 1 to 3 s each on 4 vCPUs, summing to 39 s.", "Its runs, timed or not, include those on the perfect crystal, and any on an element, but not those behind its hull of competing phases."]}}